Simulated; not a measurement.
{"formula": "Eu2V2O7", "space_group": "C2/m", "property": "band gap", "method": {"name": "HSE06, without phonons or spin–orbit coupling", "program": "our DFT code", "known_error": "In our tests on three rock-salt chalcogenides of divalent europium, HSE06's gap was 1 to 1.5 eV narrower than the measured one, and we have no test on its other compounds."}, "notes": ["The least direct gap is taken within one spin.", "With divalent europium this gap depends on the code: VASP's is usually about 0.3 eV narrower than our DFT code's.", "HSE06 with spin–orbit coupling isn't set up here for magnets.", "Coordinates of k are in the reciprocal axes of the conventional cell.", "The remaining notes are on the crystal's structure and ground state.", "r²SCAN can make the volume of a compound of divalent Eu 5% too small.", "r²SCAN can choose the wrong magnetic order in a metal."], "caution": "The crystal's structure or ground state is in some doubt; see the notes after the results.", "structure": {"cell": {"a": 7.39, "b": 9.475, "c": 5.018, "beta": 101.68}, "sites": [["Eu", "4g", 0, 0.302, 0], ["V", "4i", 0.223, 0, 0.4146], ["O", "2c", 0, 0, 0.5], ["O", "4i", 0.3814, 0, 0.7152], ["O", "8j", 0.2415, 0.1487, 0.2254]], "relaxed_in": "r²SCAN", "starting_structure": "a calculated one from the Alexandria database"}, "values": {"band_gap_eV": 0.71, "gap_type": "indirect", "valence_top_at": "Γ", "conduction_bottom_at": "zone-boundary point k = (0.5, 0.5, 0)", "least_direct_gap_eV": 0.77, "least_direct_gap_at": "zone-boundary point k = (0, 1, 0.5)", "band_gap_with_spin_orbit_eV": null}, "ground_state": {"method": "r²SCAN", "program": "our DFT code", "energy_above_hull_meV_per_atom": 35, "band_gap_eV": 0.0, "magnetic_order": "ferromagnetic"}, "notes_on_the_results": {"notes": ["Both edges belong to the majority spin.", "The structure was relaxed as a metal's, since r²SCAN leaves it no gap.", "The remaining notes are on the crystal's structure and ground state.", "The crystal lies 35 meV per atom above another structure of this formula, one built by analogy with a form of Ca₂V₂O₇, in space group P-1.", "r²SCAN puts europium's filled 4f states too high, which often closes a gap, and then makes its magnetic order unreliable. In that functional the crystal's electrons nearly fill whole bands, so the real one may well be a semiconductor."]}, "run_times": {"this_property": ["Our DFT code, HSE06 single point with band energies, 2 runs (11 atoms, 96 k-points, bands at 5 k-points, spin-polarised): 8.9 to 9.1 min each on 16 vCPUs (Intel Xeon).", "Our DFT code, PBEsol+U single point (11 atoms, 16 k-points, spin-polarised): 9 s on 4 vCPUs (Intel Xeon).", "Our DFT code, HSE06 single point (11 atoms, 96 k-points, spin-polarised): 3.0 min on 16 vCPUs (Intel Xeon).", "Together these used 5.6 vCPU-hours."]}}